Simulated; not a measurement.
{"formula": "Ba2AgIn4Sn3", "space_group": "P-4m2", "property": "relaxed structure and formation energy", "method": {"name": "r²SCAN", "program": "dft", "known_error": "On alloys and other crystals with few anions or none in our tests, it missed measured formation enthalpies by 0.05 eV per atom and volumes by 1.5% on average. Its competing phases and elements may have used any of our builds. Put on one zero, their energies agreed within 0.13 meV per atom in nine of ten, but about one magnetic run in fifty ended in another state."}, "notes": ["A learned potential took the relaxation's first steps, and DFT finished it. No distortion of lower symmetry was looked for, except any that an order of spins or orbitals brings, so the crystal may be unstable against one.", "The values with spin–orbit coupling rest on a further run, with no atom moved. All the others leave it out.", "The hull is built from a list of measured and predicted phases of these elements, in the same method. Most of those were relaxed by a learned potential and then loosely by DFT, which in a few left the potential's cell as it was.", "In our tests the cohesive energies of 22 transition metals missed by 0.4 eV per atom on average, and a compound carries its elements' errors in proportion.", "The states at the Fermi level are averaged over about 0.1 eV.", "A label such as In1 counts that element's sites, in the structure's order.", "The formation energy is relative to bcc Ba, fcc Ag, tetragonal In and grey Sn.", "Our list of phases has no other structure of this formula, so none was compared.", "r²SCAN puts grey tin, the reference for Sn, about 0.1 eV per atom too far below white tin, the metal (against the real difference in Mehl et al., arXiv:2010.07168). So a metal's formation energy can be about 0.1 eV too high for each Sn atom, as our fit to measured intermetallics also finds, with a wide scatter. That changes its energy above the hull only where elemental Sn is a competing phase."], "values": {"formation_energy_eV_per_atom": -0.422, "energy_above_hull_meV_per_atom": 59, "cohesive_energy_eV_per_atom": 3.05, "band_gap_eV": 0.0, "states_at_fermi_level_per_eV_per_atom": 0.37, "unenhanced_sommerfeld_coefficient_mJ_per_K2_per_mol_of_atoms": 0.88, "density_g_per_cm3": 6.55, "volume_Å3_per_atom": 30.38, "magnetic_order": "none", "formation_energy_with_spin_orbit_eV_per_atom": -0.424, "band_gap_with_spin_orbit_eV": 0.0, "states_at_fermi_level_with_spin_orbit_per_eV_per_atom": 0.37, "dimensions_of_bonding": 3, "is_polar": false, "nearest_neighbours_Å": {"In–Sn": 2.87, "Ag–In": 2.91, "Ba–Ag": 3.77}, "neighbours": {"Ba": "2 Ag at 3.77 Å, 6 Sn (2 at 3.77 and 4 at 3.92 Å) and 9 In (4 at 3.88, 4 at 3.96 and 1 at 4.14 Å) [1 more Sn at 4.55 Å]", "Ag": "4 In at 2.91 Å, 4 Sn at 3.63 Å and 4 Ba at 3.77 Å", "In1 and In2": "4 Sn at 2.99 Å, 4 In at 3.63 Å and 4 Ba at 3.96 Å", "In3": "3 Sn (1 at 2.87 and 2 at 2.91 Å), 2 Ag at 2.91 Å and 5 Ba (4 at 3.88 and 1 at 4.14 Å)", "Sn1": "4 In at 2.91 Å, 4 Ag at 3.63 Å and 4 Ba at 3.77 Å", "Sn2": "5 In (1 at 2.87 and 4 at 2.99 Å) and 4 Ba at 3.92 Å [1 more Ba at 4.55 Å]"}, "lowest_mixture_of_other_formulas": [{"formula": "BaAgIn2Sn", "space_group": "I4mm", "share_of_atoms": 0.5, "formation_energy_eV_per_atom": -0.497, "structure_is_from": "OQMD"}, {"formula": "BaIn4", "space_group": "I4/mmm", "share_of_atoms": 0.25, "formation_energy_eV_per_atom": -0.513, "structure_is_from": "the Materials Project"}, {"formula": "BaSn2", "space_group": "P-3m1", "share_of_atoms": 0.15, "formation_energy_eV_per_atom": -0.696, "structure_is_from": "the Materials Project"}, {"formula": "Sn", "share_of_atoms": 0.1}], "energy_above_that_mixture_meV_per_atom": 59}, "structure": {"cell": {"a": 5.127, "c": 11.557}, "sites": [["Ba", "2g", 0, 0.5, 0.2389], ["Ag", "1a", 0, 0, 0], ["In", "1c", 0.5, 0.5, 0.5], ["In", "1d", 0, 0, 0.5], ["In", "2g", 0, 0.5, 0.8807], ["Sn", "1b", 0.5, 0.5, 0], ["Sn", "2g", 0, 0.5, 0.6324]], "relaxed_in": "r²SCAN", "before_relaxation": {"source": "a calculated one from the Alexandria database", "space_group": "P-4m2", "cell": {"a": 5.145, "c": 11.767}, "sites": [["Ba", "2g", 0, 0.5, 0.2383], ["Ag", "1a", 0, 0, 0], ["In", "1c", 0.5, 0.5, 0.5], ["In", "1d", 0, 0, 0.5], ["In", "2g", 0, 0.5, 0.8805], ["Sn", "1b", 0.5, 0.5, 0], ["Sn", "2g", 0, 0.5, 0.6345]]}}, "notes_on_the_results": {"notes": ["No moments survive from a start with parallel spins."]}, "run_times": {"relaxation_and_ground_state": ["The learned potential PET-MAD, first guess at the structure, which DFT may not use (10 atoms): 12 s on 4 vCPUs (AMD EPYC).", "r²SCAN single point, 4 runs (10 atoms): from 12 s (100 k-points, light settings) to 28 s (294 k-points) on 4 vCPUs (AMD EPYC), summing to 77 s.", "r²SCAN relaxation (10 atoms, 128 k-points, 4 steps): 12 s on 16 vCPUs (AMD EPYC).", "r²SCAN single point with band energies (10 atoms, 144 k-points, bands at 91 k-points): 16 s on 16 vCPUs (AMD EPYC).", "r²SCAN single point with density of states (10 atoms, 64 k-points, 512-point k-mesh for the density of states): 22 s on 4 vCPUs (AMD EPYC).", "r²SCAN+SOC single point with density of states (10 atoms, 64 k-points, 512-point k-mesh for the density of states): 40 s on 16 vCPUs (Intel Xeon).", "Together these used 26 vCPU-minutes."]}}